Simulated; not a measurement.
{"property": "core-level binding energies and their shifts (XPS)", "surface": "bare MgO(100)", "species": "H2O (water), adsorbed whole. Its O is bonded to 1 Mg of the surface. It donates 1 hydrogen bond.", "structure_from": "r²SCAN+rVV10 in our DFT code relaxed it, after a search with a learned potential. It's the lowest structure found in which the adsorbate stays whole, and its reactions, which may lead lower, weren't searched for. In that functional it lies at -0.65 eV from the clean slab and the free adsorbate.", "series": ["Core levels after adsorption of the hydrides of C, N, O and F on bare MgO(100), changing the element", "Core levels after adsorption of water and the alcohols, ROH, on bare MgO(100), changing the group R", "Core levels after adsorption of OHx on bare MgO(100), changing the number of H", "Core levels after adsorption of oxidants on bare MgO(100), changing the oxidant", "Core levels after adsorption of H2O on bare oxides, changing the oxide"], "slab": "The slab was cut from the bulk crystal, with 3 planes, of which the lowest is held. Its back is bare and relaxed. Here its cell has 48 Mg, 49 O and 2 H in all, on 1.41 nm², which makes 0.71 of the added species per nm².", "definition": "A binding energy is the energy that takes one electron out of that atom's core shell, with the other electrons relaxed and the nuclei held, as in the main line of an X-ray photoelectron spectrum (XPS). It counts from the clean face's vacuum level, with the substrate's own lines held where they are on the clean face, as spectra are aligned in practice. A measured spectrum counts from the sample's Fermi level, and so lies several eV lower, so it's the distances between the lines here, the substrate's included, that compare with one. A shift is this line less the other, so that a positive one is a higher binding energy. Its initial-state part is the change in the depth of the shell's Kohn–Sham level without a hole, and its final-state part is the rest, which is negative where the hole is better screened. Satellites, multiplets and vibrations are left out.", "method": "Plane-wave PAW DFT in VASP 6.6.1, in r²SCAN, HSE06 and PBEsol, all on that one structure, with a cutoff of 450 eV, real-space projectors, Gaussian smearing of 0.05 eV, the Γ point, and the Coulomb kernel cut off across the vacuum. The PAW files are Mg_GW, O and H. Each energy is the difference of two self-consistent total energies, with and without the hole (ΔSCF). The hole is spherical and has no spin, and the rest of the core is frozen. The runs have no spin. The electron leaves the slab. Our own classical correction turns the thin slab, with a hole in every cell, into a thick solid with one hole. It treats the hole as a charge in a layered dielectric (after Komsa and Pasquarello, Phys. Rev. Lett. 110, 095505, 2013), whose permittivity is the slab's own answer to a field in r²SCAN. With a hole the bands' fillings are held, with few or no empty bands, so VASP's warnings of too few bands and of their order are expected. The energy is minimised until a step gains under 3 meV, or for at most 16 steps (twice, if those still gain over 30), in PBEsol from the ground state's orbitals, and then in each other functional from the last one's. That aims at the state which grows out of the ground state, though where the hole pulls an empty level down, electrons can drift into it. Charges are Bader's, from critic2, and count the hole's own. They're only a rough guide to a shift, since a hole makes its atom's basin swell, and the border between two atoms of one element moves easily. So a species' gain of Bader electrons overstates what the hole draws from the slab, most of all where its atom is bonded to the surface. A bond here is a distance within about 0.4 Å of the sum of two covalent radii.", "scale": "The calculation gives only differences, so each functional is made to match one measured line of each element, which no shift depends on: O 1s at 539.9 eV in H2O gas (as given by Ozaki et al., 2016); Mg 2p3/2 at 49.5 eV from the Fermi level in magnesium (as given by the X-Ray Data Booklet), with HSE06 made to match r²SCAN on MgCp2 gas instead. ", "known_errors": "Our lab check was on OH, water and small molecules on oxides, half of them on TiO₂. r²SCAN missed 14 measured shifts between two lines of one element in one sample by 0.30 eV on average, or 11% of their mean size (HSE06 by 0.31 eV and PBEsol by 0.29 eV), and by 1.1 at most, and had the right sign in 14 of the 14 of 0.2 eV or more. It missed 4 distances between lines of unlike elements by 0.34 eV on average, or 0.16% (HSE06 by 0.26 eV and PBEsol by 0.53 eV), and by 0.5 at most. That met our own marks. The scale of Mg is set in a metallic crystal, and carries over to other materials less well. On such scales r²SCAN's binding energies of gases were off from measurements by -0.1 to +0.1 eV for Sn, -1.2 to -0.3 eV for Ti, -1.1 to -0.3 eV for Cr, +0.3 to +0.4 eV for Fe and +0.2 to +0.9 eV for Co (at most 0.3%), and no other element was tested. A distance between such a line and another element's has that error too, and shifts between like compounds should be surer. On the molecules by which we chose the PAW files, r²SCAN's shifts differed on average from those of all-electron PySCF, whose whole core relaxes, by 0.03 eV for O (2%; 8 molecules; 0.05 eV in the final-state part alone) and 0.29 eV for Mg (12%; 4 molecules; 0.07 eV in the final-state part alone). In tests on a few insulators and semiconductors, a line moved by 0.03 eV on average and 0.16 at most with the holes twice as far apart, at the same coverage (21 holes, in PBEsol); by 0.03 eV on average and 0.10 at most with a thicker slab (9 holes, in PBEsol); by 0.01 eV on average and 0.08 at most with a finer k-mesh (15 holes, in PBEsol); by 0.03 eV on average and 0.13 at most with a cutoff of 600 eV and exact projectors (9 holes, in r²SCAN). Between our thin slabs of one compound, the distance of the substrate's own lines from each other varies by up to about 0.4 eV (0.7 in SrTiO₃). No shift of a surface species from a free molecule was checked against measurements, and such a one also has the error of the face's vacuum level. The lines are for this coverage, and include the field of the species in the other cells. In three PBEsol tests outside metals, a quarter of the coverage moved a line by 0.14 to 0.37 eV, or 14 to 27% of the species' change to the vacuum level. A line also depends on its structure: bonds 0.02 Å shorter moved one molecule's Hf 4f by 0.22 eV.", "substrate": {"about": "Its own lines are of a hole on one atom near the clean slab's middle, which is only 2 Å under its outermost atoms, moved by their initial-state shifts to the mean of that element's atoms there.", "binding_energy_eV": {"Mg 2p3/2": {"r²SCAN": 53.14, "HSE06": 53.14, "PBEsol": 53.01}, "O 1s": {"r²SCAN": 533.87, "HSE06": 533.69, "PBEsol": 534.04}}, "electronic_permittivity_in_the_slab's_middle_in_r²SCAN": 3.2, "change_of_the_vacuum_level_from_the_clean_face's_in_r²SCAN_eV": 0.07}, "lines": [{"line": "O 1s", "atom": "O1", "which_is": "O in H2O, bonded to 2 H, and to Mg of the surface", "atoms_like_it_with_itself": 1, "bond_lengths_ang": {"H": [0.96, 1.0], "surface Mg": [2.19]}, "hydrogen_bonds": ["donated to O, 1.76 Å from the H"], "height_over_the_clean_face's_outermost_heavy_atom_ang": 2.2, "binding_energy_eV": {"r²SCAN": 537.91, "HSE06": 537.89, "PBEsol": 537.83}, "shifts": [{"from": "the substrate's own line", "eV": {"r²SCAN": 4.04, "HSE06": 4.19, "PBEsol": 3.79}, "initial-state_part_in_r²SCAN_eV": 2.55, "final-state_part_in_r²SCAN_eV": 1.49}, {"from": "free H2O's O bonded to 2 H", "eV": {"r²SCAN": -1.99, "HSE06": -2.01, "PBEsol": -2.07}, "initial-state_part_in_r²SCAN_eV": -0.02, "final-state_part_in_r²SCAN_eV": -1.97}], "in_r²SCAN": {"bader_charge_without_and_with_the_hole_e": [-1.29, -0.85], "species'_gain_of_bader_electrons_with_the_hole": 0.2, "correction_for_the_hole's_images_already_included_eV": 2.1}}, {"line": "Mg 2p3/2", "atom": "Mg2", "which_is": "surface Mg bonded to 5 O, and to O of the species", "atoms_like_it_with_itself": 1, "bond_lengths_ang": {"O": [2.06, 2.1, 2.13, 2.16, 2.2], "species O": [2.19]}, "height_over_the_clean_face's_outermost_heavy_atom_ang": 0.0, "binding_energy_eV": {"r²SCAN": 53.74, "HSE06": 53.79, "PBEsol": 53.6}, "shifts": [{"from": "the substrate's own line", "eV": {"r²SCAN": 0.6, "HSE06": 0.65, "PBEsol": 0.59}, "initial-state_part_in_r²SCAN_eV": 0.33, "final-state_part_in_r²SCAN_eV": 0.27}], "in_r²SCAN": {"bader_charge_without_and_with_the_hole_e": [1.68, 2.29], "correction_for_the_hole's_images_already_included_eV": 1.88}}], "agreement_of_the_functionals": {"shifts_whose_sign_they_agree_on": 3, "shifts_whose_sign_they_disagree_on": 0, "their_mean_span": "0.18 eV, or 8% of the shifts' mean size"}, "clean_face's_top_atoms'_binding_energies_in_r²SCAN_eV": ["O bonded to 5 Mg, 0.0 Å deep: 533.71", "Mg bonded to 5 O, 0.0 Å deep: 53.87"], "structure": {"about": "In Å, with z along the outward normal. The atoms with lines are numbered, and the rest of the species and the slab's nearest atoms follow.", "cell_ang": [[11.866, 0.0, 0.0], [0.0, 11.866, 0.0], [0.0, 0.0, 17.0]], "atoms": ["O1 0.00 0.00 0.00", "Mg2 -0.49 0.38 -2.10", "H 0.53 0.76 0.27", "H 0.62 -0.59 -0.50", "O 1.08 -1.16 -2.11", "O -1.93 1.85 -2.16", "O -1.93 -1.14 -2.18", "O 1.06 1.85 -2.15", "O -0.43 0.35 -4.26", "Mg 2.55 0.36 -2.22", "Mg -0.45 -2.63 -2.20", "Mg -3.41 0.35 -2.20", "Mg -0.44 3.33 -2.20", "Mg -1.92 1.83 -4.27", "Mg -1.92 -1.13 -4.27", "Mg 1.04 1.83 -4.27", "Mg 1.04 -1.13 -4.27", "Mg 2.55 -2.63 -2.20"]}, "run_times": ["the ground state of a slab in VASP, in PBEsol and then r²SCAN and then HSE06, with its answer to a field (99 atoms): 484 s on 16 vCPUs (AMD EPYC).", "a core hole of a slab in VASP, in PBEsol and then r²SCAN and then HSE06, 2 runs (99 atoms): 256 to 277 s each on 16 vCPUs (AMD EPYC, Intel Xeon)."]}